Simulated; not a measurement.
{"formula": "Cs2PdBr6", "space_group": "Fm-3m", "property": "effective masses", "method": {"name": "r²SCAN+rVV10 without spin–orbit coupling or phonons, as the bare bands' conductivity masses, averaged over each edge's carriers at 300 K", "program": "The DFT code and BoltzTraP2 26.3.1"}, "notes": ["The distance to the next band is the least at one k-point, among the states within 0.1 eV of the edge.", "Spin–orbit coupling splits a degenerate valence top, and in our tests on nine cubic crystals made the holes' density-of-states mass 1.8 times lighter."], "caution": "Some of these results are doubtful; see the notes after them.", "structure": {"cell": {"a": 10.559}, "sites": [["Cs", "8c", 0.25, 0.25, 0.25], ["Pd", "4a", 0, 0, 0], ["Br", "24e", 0.2361, 0, 0]], "relaxed_in": "r²SCAN+rVV10", "starting_structure": "a calculated one from the Materials Project"}, "values": {"electron_mass_mₑ": 0.56, "electron_density_of_states_mass_mₑ": 1.1, "effective_density_of_conduction_states_at_300_K_per_cm3": 2.9e+19, "conduction_bottom_at": "X", "distance_to_the_next_conduction_band_eV": 0.84, "hole_mass_mₑ": 1.7, "hole_density_of_states_mass_mₑ": 6.2, "effective_density_of_valence_states_at_300_K_per_cm3": 3.8e+20, "valence_top_at": "Γ", "distance_to_the_next_valence_band_eV": 0.0}, "ground_state": {"method": "r²SCAN+rVV10", "program": "dft", "energy_above_hull_meV_per_atom": 0, "magnetic_order": "none"}, "notes_on_the_results": {"notes": ["Three bands meet at the valence top, to within 5 meV.", "The gap of these bands, 0.74 eV, is well under HSE06's with spin–orbit coupling, 1.42, so their edges may be other states than the real ones, or have other shapes.", "The remaining notes are on the crystal's structure and ground state.", "In our tests on compounds of Rh, Ir, Pd, Pt or Au with oxygen or a halogen, so narrow a gap in r²SCAN+rVV10 was typically 45 to 65% narrower than HSE06's, which may itself be too wide."], "on_the_method": {"known_error": "These bands' gap is far from HSE06's, which our tests don't cover, and a light band's mass can then be off by a factor of two or more."}}, "run_times": {"this_property": ["r²SCAN+rVV10 single point with band energies (9 atoms, 5×5×5 k-mesh, bands at 16 k-points): 10 s on 4 vCPUs (Intel Xeon).", "r²SCAN+rVV10 single point with band energies, 4 runs (9 atoms, 5×5×5 k-mesh): from 7 s (bands at 88 k-points) to 10 s (bands at 320 k-points) on 16 vCPUs, summing to 37 s.", "BoltzTraP2, band interpolation and Boltzmann transport (9 atoms, 7 bands, 217 irreducible k-points): 6 s on 4 vCPUs (AMD EPYC).", "Together these used 11 vCPU-minutes."]}}